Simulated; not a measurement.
{"formula": "Cu2Cr2O7", "space_group": "C2/c", "property": "phonon spectrum", "method": {"name": "harmonic phonons by finite displacements in r²SCAN+U", "program": "Our DFT code for the forces and phonopy 4.13 for the interpolation, with our own scripts for the force constants and sums", "known_error": "In our tests of r²SCAN, 11 of 136 crystals with a measured structure had an imaginary mode, and in 7 crystals whose lowest mode was at 20i to 73i cm⁻¹, VASP's lay within 9 cm⁻¹ of it."}, "notes": ["The force constants are from frozen waves at 6 distinct wavevectors, on a superlattice that is at least 10 Å across. The softest waves were calculated again with more k-points.", "The electrons are smeared by 0.15 eV, which weakens any anomaly that comes from the Fermi surface.", "The zone's boundary is listed only where a wave doubles the cell.", "The forces are those of its calculated ferrimagnetic order at 0 K.", "r²SCAN can invent an imaginary mode in a magnetic metal: in our test it gave a stable ferromagnet (hcp Co) a large one, in two programs.", "The k-points can move a metal's low modes far: in our tests a denser mesh raised one by half in one metal, and made a large imaginary one real in another.", "The spectrum is that of this magnetic state, and weak moments that the real metal lacks could hide an instability.", "The dispersion's lines are in the reciprocal axes of the conventional cell, and run from Γ up to the wave that doubles the primitive cell. A point with * is interpolated, which is least sure for the lowest branches, and can make a real mode imaginary.", "A negative frequency is an imaginary one.", "Wavevectors q are in the reciprocal axes of the conventional cell. After ≡ comes the shortest equivalent one.", "The remaining notes are on the crystal's structure and ground state.", "r²SCAN binds monovalent Cu in oxides too weakly against divalent Cu and the metal, by about 0.1 eV for each Cu atom in our test against measurement. So it makes Cu₂O unstable against CuO and Cu, though the real one is stable.", "r²SCAN+U can choose the wrong magnetic order, or give one to a crystal that really has none."], "caution": "Some of these results are doubtful; see the notes after them.", "values": {"has_imaginary_modes": true, "most_imaginary_frequency_cm-1": -46, "most_imaginary_at": "q = (1, 0, 0)", "highest_frequency_cm-1": 917, "optical_frequencies_at_gamma_cm-1": [12, 63, 65, 69, 75, 78, 97, 102, 108, 118, 129, 132, 147, 149, 162, 171, 176, 195, 216, 221, 226, 232, 244, 252, 255, 256, 266, 279, 285, 286, 322, 325, 327, 335, 340, 343, 354, 355, 356, 366, 384, 385, 388, 414, 429, 436, 444, 496, 508, 533, 565, 678, 739, 742, 763, 786, 793, 810, 835, 871, 885, 890, 902], "frequencies_at_zone_boundary_cm-1": {"q = (1, 0, 0)": [-46, 49, 59, 67, 83, 85, 85, 90, 94, 106, 107, 112, 114, 120, 123, 142, 149, 163, 169, 184, 202, 210, 212, 216, 227, 231, 237, 247, 274, 276, 298, 300, 303, 316, 320, 326, 329, 340, 342, 349, 358, 359, 377, 377, 387, 393, 400, 427, 441, 450, 483, 509, 533, 589, 668, 723, 750, 763, 767, 808, 814, 821, 877, 884, 890, 917], "q = (1/2, 1/2, 0)": [28, 54, 58, 69, 78, 80, 85, 91, 98, 106, 108, 118, 124, 125, 133, 136, 141, 145, 152, 168, 209, 210, 225, 226, 237, 242, 249, 252, 264, 274, 275, 277, 296, 319, 324, 327, 329, 330, 333, 343, 356, 360, 370, 378, 384, 406, 416, 416, 449, 450, 497, 504, 565, 574, 657, 696, 758, 773, 777, 796, 811, 824, 882, 890, 894, 896], "q = (1/2, 1/2, 1/2)": [29, 34, 52, 67, 77, 79, 88, 99, 99, 100, 105, 108, 114, 117, 130, 145, 147, 164, 171, 176, 210, 215, 220, 222, 224, 230, 239, 245, 251, 261, 288, 295, 310, 315, 320, 323, 330, 332, 337, 346, 349, 359, 365, 376, 386, 400, 418, 420, 439, 451, 497, 501, 552, 571, 661, 688, 754, 765, 782, 801, 817, 819, 882, 887, 890, 897], "q = (1, 0, 1/2) ≡ (0, 1, 1/2)": [33, 33, 70, 70, 75, 75, 84, 84, 103, 103, 111, 111, 129, 129, 134, 134, 148, 148, 163, 163, 186, 186, 226, 226, 238, 238, 251, 251, 267, 267, 296, 296, 308, 308, 324, 324, 336, 336, 345, 345, 354, 354, 365, 365, 391, 391, 428, 428, 436, 436, 493, 493, 546, 546, 689, 689, 760, 760, 787, 787, 823, 823, 875, 875, 904, 904], "q = (0, 0, 1/2)": [40, 40, 53, 53, 60, 60, 75, 75, 93, 93, 108, 108, 114, 114, 139, 139, 149, 149, 169, 169, 196, 196, 228, 228, 241, 241, 256, 256, 261, 261, 286, 286, 305, 305, 318, 318, 342, 342, 350, 350, 360, 360, 365, 365, 398, 398, 421, 421, 436, 436, 499, 499, 552, 552, 700, 700, 754, 754, 794, 794, 821, 821, 878, 878, 897, 897]}, "dispersion_cm-1": {"(ζ, 0, 0)": {"ζ = 0": [0, 0, 0, 12, 63, 65, 69, 75, 78, 97, 102, 108, 118, 129, 132, 147, 149, 162, 171, 176, 195, 216, 221, 226, 232, 244, 252, 255, 256, 266, 279, 285, 285, 322, 325, 327, 335, 340, 343, 354, 355, 356, 366, 384, 385, 388, 414, 429, 436, 444, 496, 508, 533, 565, 678, 739, 742, 763, 786, 793, 810, 835, 871, 885, 890, 902], "ζ = 1/2*": [15, 40, 53, 58, 62, 66, 76, 96, 99, 100, 102, 113, 114, 121, 126, 143, 150, 167, 172, 176, 195, 214, 215, 224, 228, 241, 244, 252, 256, 267, 277, 301, 305, 308, 326, 331, 333, 339, 342, 345, 362, 363, 369, 373, 386, 391, 403, 433, 440, 457, 489, 505, 557, 582, 665, 691, 756, 761, 781, 802, 816, 823, 875, 883, 899, 903], "ζ = 1": [-46, 49, 59, 67, 83, 85, 85, 90, 94, 106, 107, 112, 114, 120, 123, 142, 149, 163, 169, 184, 202, 210, 212, 216, 227, 231, 237, 247, 274, 276, 298, 300, 303, 316, 320, 326, 329, 340, 342, 349, 358, 359, 377, 377, 387, 393, 400, 427, 441, 450, 483, 509, 533, 589, 668, 723, 750, 763, 767, 808, 814, 821, 877, 884, 890, 917]}, "(0, ζ, 0)": {"ζ = 0": [0, 0, 0, 12, 63, 65, 69, 75, 78, 97, 102, 108, 118, 129, 132, 147, 149, 162, 171, 176, 195, 216, 221, 226, 232, 244, 252, 255, 256, 266, 279, 285, 285, 322, 325, 327, 335, 340, 343, 354, 355, 356, 366, 384, 385, 388, 414, 429, 436, 444, 496, 508, 533, 565, 678, 739, 742, 763, 786, 793, 810, 835, 871, 885, 890, 902], "ζ = 1/2*": [22, 41, 46, 64, 66, 75, 80, 91, 96, 105, 108, 120, 126, 128, 135, 142, 142, 147, 148, 167, 206, 207, 222, 229, 235, 241, 247, 252, 257, 269, 286, 288, 309, 316, 317, 322, 328, 333, 340, 347, 348, 367, 368, 376, 384, 405, 417, 424, 439, 440, 496, 509, 527, 583, 672, 729, 746, 767, 775, 802, 811, 825, 882, 884, 894, 901], "ζ = 1": [-46, 49, 59, 67, 83, 85, 85, 90, 94, 106, 107, 112, 114, 120, 123, 142, 149, 163, 169, 184, 202, 210, 212, 216, 227, 231, 237, 247, 274, 276, 298, 300, 303, 316, 320, 326, 329, 340, 342, 349, 358, 359, 377, 377, 387, 393, 400, 427, 441, 450, 483, 509, 533, 589, 668, 723, 750, 763, 767, 808, 814, 821, 877, 884, 890, 917]}, "(0, 0, ζ)": {"ζ = 0": [0, 0, 0, 12, 63, 65, 69, 75, 78, 97, 102, 108, 118, 129, 132, 147, 149, 162, 171, 176, 195, 216, 221, 226, 232, 244, 252, 255, 256, 266, 279, 285, 285, 322, 325, 327, 335, 340, 343, 354, 355, 356, 366, 384, 385, 388, 414, 429, 436, 444, 496, 508, 533, 565, 678, 739, 742, 763, 786, 793, 810, 835, 871, 885, 890, 902], "ζ = 1/4*": [22, 29, 31, 50, 59, 62, 74, 77, 82, 89, 101, 111, 117, 129, 133, 138, 150, 164, 170, 173, 187, 208, 227, 228, 233, 247, 249, 255, 264, 266, 271, 288, 295, 320, 320, 326, 334, 343, 346, 351, 356, 356, 365, 377, 390, 400, 410, 431, 434, 440, 496, 505, 539, 562, 683, 726, 743, 760, 792, 794, 811, 831, 873, 883, 892, 900], "ζ = 1/2": [40, 40, 53, 53, 60, 60, 75, 75, 93, 93, 108, 108, 114, 114, 139, 139, 149, 149, 169, 169, 196, 196, 228, 228, 241, 241, 256, 256, 261, 261, 286, 286, 305, 305, 318, 318, 342, 342, 350, 350, 360, 360, 365, 365, 398, 398, 421, 421, 436, 436, 499, 499, 552, 552, 700, 700, 754, 754, 794, 794, 821, 821, 878, 878, 897, 897]}}, "density_of_states": {"bin_width_cm-1": 50, "percent_of_modes": [3, 11, 12, 6, 10, 8, 12, 8, 6, 2, 2, 2, 0, 2, 1, 5, 4, 5, 1], "percent_imaginary": 0.1}, "mean_frequency_cm-1": null, "zero_point_energy_meV_per_atom": null, "vibrational_entropy_J_per_K_mol_atoms": null, "isochoric_heat_capacity_J_per_K_mol_atoms": null}, "structure": {"cell": {"a": 7.367, "b": 8.114, "c": 9.984, "beta": 111.37}, "sites": [["Cu", "8f", 0.1926, 0.0713, 0.4861], ["Cr", "8f", 0.2409, 0.2627, 0.7924], ["O", "4e", 0, 0.6763, 0.25], ["O", "8f", 0.1209, 0.087, 0.1047], ["O", "8f", 0.2196, 0.2558, 0.3638], ["O", "8f", 0.218, 0.4088, 0.1157]], "relaxed_in": "r²SCAN+U (U = 1 eV on Cr)", "starting_structure": "a guess, made by putting other elements into another crystal's structure, and relaxing or resizing it with learned potentials"}, "ground_state": {"method": "r²SCAN+U", "program": "our DFT code", "energy_above_hull_meV_per_atom": 62, "magnetic_order": "ferrimagnetic"}, "notes_on_the_results": {"notes": ["There are imaginary modes at 1 of the 6 wavevectors that were calculated. The lowest calculated mode is 46i cm⁻¹ at the zone-boundary point q = (1, 0, 0). It has 59% of its kinetic energy on Cu and 39% on O. O moves furthest. So the crystal, as calculated, would distort at 0 K, unless zero-point motion prevents it. Heat can make such a structure stable, which harmonic phonons can't show.", "The sums over the modes don't count as values, since they need every mode to be real. With every imaginary mode, which is 0.1% of all, taken as a real one of the same size, the sums over the zone give a mean frequency of 354 cm⁻¹, a zero-point energy of 65.8 meV per atom, and at 298 K an entropy of 22.5 and a heat capacity of 19.1 J/(K·mol of atoms). The lowest gap in the spectrum runs from 459 to 483 cm⁻¹.", "It's calculated as a metal, without LO–TO splitting, so if the real crystal has a gap, the top of each band of modes may be too low.", "The remaining notes are on the crystal's structure and ground state.", "Another structure of this formula, one built by analogy in space group P-1, lies 26 meV per atom below the crystal.", "The crystal comes out as a metal with its U, which suits insulators: a U favours moments, and an order of charges or orbitals that would open a gap can be missed."]}, "run_times": {"this_property": ["Our DFT code, r²SCAN+U single point, 203 runs (spin-polarised): from 56 s (22 atoms, 192 k-points) to 16 min (44 atoms, 192 k-points) on 16 vCPUs, summing to 17 h.", "phonopy, phonon spectrum and thermal properties from given force constants (22 atoms): 3 s on 4 vCPUs (Intel Xeon).", "phonopy, phonon density of states from given force constants (22 atoms): 2 s on 4 vCPUs (Intel Xeon).", "phonopy, phonon dispersion from given force constants (22 atoms): 2 s on 4 vCPUs (Intel Xeon).", "Together these used 278 vCPU-hours."]}}